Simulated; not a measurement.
{"film": "Rh", "face": "Rh(111)", "precursor": "Rh(C2H4)2(acac)", "co_reactants": ["HI", "H2"], "abbreviations": {"Hacac": "acetylacetone (enol), C5H8O2", "acac": "acetylacetonate, C5H7O2"}, "about": "A calculated cycle of thermal atomic layer deposition (ALD), in growth on one face of the film itself, so it says nothing of nucleation on another material. Its values are calculated, and use a measurement only where they say so. The precursor and the process may never have been tried, and volatility wasn't calculated. * marks an adsorbed species, (g) a gas and (s) a solid. Formulas show which atoms are joined, and no multiple bonds.", "caveat": "In rev-vdW-DF2's tests of this slab with Cl, CO and an adatom, a finer k-mesh than the energies' moved an energy of adsorption by up to 0.01 eV (0.6%), a wider cell (where the site was the same) by 0.04 eV (2.1%), and more held layers by 0.06 eV (3.0%), where the percentages are of those energies' mean size. The clean slab has no moment in rev-vdW-DF2, but r²SCAN+rVV10 has a magnetic state that is 3 meV an atom lower, which isn't used.", "series": ["Thermal ALD on Rh(111) with HI and then H2, in which the metal's precursor changes", "Thermal ALD on Rh(111) from Rh(C2H4)2(acac), in which the co-reactant changes", "Thermal ALD from Rh(C2H4)2(acac) and HI and then H2, in which the film or its face changes"], "conditions": "Rh(C2H4)2(acac) at 10 Pa for 2 s, then HI at 100 Pa for 10 s, then H2 at 100 Pa for 10 s, each followed by 5 s in vacuum.", "method": {"slab": "The slab was cut from the crystal at rev-vdW-DF2's lattice (a = 3.811 Å), and is 6.6 Å thick, with its lowest 50% of atoms held.", "dft": "Plane-wave PAW DFT in our DFT code. Each adsorbed fragment and each step was calculated alone on a slab about 11 to 14 Å wide. Learned potentials proposed poses and paths, and rev-vdW-DF2 gave the structures and the adsorbates' harmonic vibrations. r²SCAN+rVV10, optB88-vdW and RPBE are single points on those. optB88-vdW is close kin to rev-vdW-DF2, so their agreement shows little. RPBE has no dispersion, and can leave a molecule unbound on those structures, which acts as a false barrier to its landing, so its kinetics means little for bulky precursors.", "network": "The steps were listed by rule: the loss of each ligand, the scissions of small fragments, chosen transfers of H and of ligands, and the ways to volatile products. A step outside that list may be faster. A metal complex or silane that any of our cycles doses is taken only in the pose in which it lands, even where a step makes it on the face. Some have a form that is lower by 0.2 to about 2 eV, so such a step can be far too slow. A larger ligand breaks down only by the one or two routes that a rough search with the learned potential PET-MAD found easiest, and takes H in one order. That choice matters: for one Ru precursor, adding other cycles' carbon fragments cut the growth 7 to 600 times, and the precursor's own deposition thousands of times.", "rates": "Harmonic transition-state theory, on the adsorbates' own modes less a saddle's lowest, with those under 50 cm⁻¹ raised to that, and ideal gases with their full entropy. There's no tunnelling, and equivalent paths count once. Diffusion and a molecule's landing in its adsorbed state are assumed to have no barrier. An atom joins or leaves a solid, with no barrier, as a bare adatom. On a flat face a lone one usually lies well above the solid, so the last ligand may leave more easily at a real step or island. A metal atom can also do so with one of the face's O, as at a kink, and in a further run with one halogen. Either can give etching, which may or may not be real. Where DFT's layers of a compound film's own elements, or of Al or Zn, gather into islands, atoms also pass straight between those and the solids, which can speed etching as well as growth, though a step's values are a lone adatom's. Other atoms first have to leave theirs.", "simulation": "Our own mean-field rate equations, with 15 sites a nm² and nothing fitted to measurements, ran from the clean face for up to 100 cycles. Residues can go on building up for thousands, so even a growth that isn't marked as still changing may later fall, or stop. By-products never return, one with a metal, Si or B but no C or H leaves no faster than its vapour pressure in that functional allows (where it isn't also a reactant, and the calculated solids and 100 Pa of O2 can make it up; RPBE's is often many powers of ten above the others', and can give false etching), and the face keeps its structure. In a cycle, residues stay on top and block the face, and a solid that their chemical potentials favour is only noted. The precursor was also run by itself, on the steps that all its cycles on this face share, and once more with its metal's carbides, nitrides, oxides and phosphides free to grow and one atomic layer of the film within reach. Any carbon of its own can also become graphite, with no barrier, in a third such run, and in no other. In those three its own O, and its N except on a nitride, are crowded as its other fragments are. No other solid has a surface of its own, so the model can miss the growth of an oxide that ends a real window. The cycles ended sooner only where they repeated exactly, or were very slow to integrate. Any others are marked as still changing if their deposit varied by over 5% plus 0.005 atoms a nm² in the last 30, unless they swing. A swing's mean can depend on the time steps. Bare foreign adatoms that are under 1e-20 a site name no solid, unless the face also holds islands of them, or bare carbon chains.", "crowding": "A fragment's binding weakens as in DFT's layers of it, or of one with the same two or more atoms other than H, and steeply beyond the densest, which a small cell can make too sharp for a large ligand. Any other, and NH3, is raised by the layer's spreading pressure times its van der Waals footprint, and if it's volatile by at most its binding. Any attraction in DFT's layers is left out, unless single atoms gather into islands. A gas with a calculated vapour pressure counts as volatile above 1e-4 Pa, a sharp switch that can itself start or stop the growth. Only this cycle's own layers lend their curves, so another cycle on this face may crowd the same fragment differently. A molecule that may lie on top of the layer takes almost no room, so one that evaporates slowly can pile up past a layer. A metal complex's saddle is raised as its reactants are, and any other by the mean of its two sides. There are no hydrogen bonds between unlike species, so NH3 and H2O are hindered too much. In 5678 of our rev-vdW-DF2 calculations of a fragment or a saddle in a layer of another, made after this rule was chosen, the mean rise was 0.52 eV, and 0.80 eV by this rule, whose mean error was 0.50 eV (77% of the rises' mean size). 40% of those layers were of O, CO, Cl or F, and 75% on pure metals. A full layer can jam, since a step's products need their whole size in it, which can give a false lack of growth. Growth can be very sensitive to those sizes: making one residue 7% smaller cut one cycle's a hundredfold, and giving fragments that differ only in H their own sizes, in place of one, moved some onsets by over 200 K, in several functionals alike. The model also assumes that H crowds only H, that bare metal atoms crowd only each other, that a co-reactant's own O, N, halogen, Si, B, Al or Zn species crowd only each other (but for O beside a halide or oxide precursor), and that all the rest crowd each other. In DFT's layers those groups do crowd each other. The assumption stands in for a real layer's defects and for reactions on top of it, so the groups' amounts can add up to more than a real face holds. One further run has a single group. Where a layer was calculated in two cells, and its lone fragment binds more strongly in the wider one than in the narrower, that gain is left out, as is any smaller repulsion."}, "checks_against_measurements": ["This model missed our pass mark against published processes (70% of each outcome right, and temperatures within 50 K, better than guessing their median and 75% in order). So did an earlier version, whose cases guided its changes. It ran at its own doses, on flat faces, and is fitted to no case, but wasn't built blind to any. Growth counted, self-limited or not, at any temperature that the paper tried, unless one foreign solid stayed favoured. The figures are rev-vdW-DF2's. Its new cases are too few for a pass. Of 6 processes that grew the metal, it grew it in 3, but all of those are just old cases with one more dose. In 6 that grew an oxide or a nitride, it grew no metal, but nothing else either. For 7 precursors, its temperatures of decomposition were a mean 219 K from the published ones (42% of the absolute temperature; +162 K with its sign), or 120 K (23%; +40 K) if their carbon can become graphite, against 85 K for guessing their median. Many of the published ones are only upper bounds, and one is disputed. On the old cases, which are no test of the changes, it grew the metal in 19 of the 24 that did (RPBE in 4, and rev-vdW-DF2 in 2 if every adsorbate crowds every other), and wrongly in 3 of the 11 that didn't. It was off by 78 K (16%; +58 K) in 18 lowest reported temperatures of growth, against 47 K for guessing, and by 267 K (50%; +255 K) in 8 of decomposition, or 126 K (24%; +37 K) with graphite, against 86 K. Temperatures outside 50 to 650 °C count as those ends, and without graphite 9 of the 15 precursors didn't decompose below 650 °C. Most of the processes that grew the metal burn the ligands of Ru, Rh or Ir, and none confirms the model's growth from a chloride, or of a silicide or an aluminide.", "Against the tabulated enthalpies of 26 whole reactions of 12 precursors (halides, carbonyls and RuO₄), for each molecule of precursor, the mean absolute error was 1.57 eV (47% of the mean size) in rev-vdW-DF2, 1.59 (47%) in r²SCAN+rVV10, 1.94 (57%) in optB88-vdW and 1.76 (52%) in RPBE. Every one was too far uphill in every method, so the methods' spread doesn't show this error. VASP repeated three of them in all but RPBE, and was a further 0.05 to 0.36 eV uphill (2% to 13% of the error). In rev-vdW-DF2, 93 differences between them of over 0.3 eV (5.1 on average) were 15% off, and 95% had the right sign. So rev-vdW-DF2 missed our pass mark (0.5 eV and 15%). For 3 that burn two precursors' ligands, the mean absolute error was 5.53 eV (8.9% of the mean size) in rev-vdW-DF2, 4.46 (7.1%) in r²SCAN+rVV10, 5.67 (9.1%) in optB88-vdW and 4.88 (7.8%) in RPBE. So rev-vdW-DF2 missed our pass mark (the same).", "Against 15 barriers of small molecules on Ru, Rh, Ir and NiAl, derived from measurements (three are those of functionals that match molecular beams, one of them RPBE), the mean absolute error was 0.41 eV (46% of the mean size) in rev-vdW-DF2, 0.50 (55%) in r²SCAN+rVV10, 0.35 (39%) in optB88-vdW and 0.16 (18%) in RPBE. On average rev-vdW-DF2 put the 7 from the gas 0.56 eV (77%) too low, the 5 splittings on the surface 0.29 eV (31%) too low and the 3 recombinations 0.28 eV (22%) too high. In rev-vdW-DF2, 29 differences between them of over 0.2 eV (0.87 on average) were 58% off, and 86% had the right sign. So rev-vdW-DF2 missed our pass mark (0.2 eV and 25%, with differences under 50% off and 85% right in sign). RPBE met it. Trends between faces are barely tested. No measured case had a halogen, a precursor or a large ligand, or was on Mo or a silicide.", "Against 9 binding energies of H, O and small molecules on Ru, Rh and Ir, derived from measurements, the mean absolute error was 0.33 eV (29% of the mean size) in rev-vdW-DF2, 0.49 (43%) in r²SCAN+rVV10, 0.33 (29%) in optB88-vdW and 0.29 (25%) in RPBE. In rev-vdW-DF2, all of them were too strong. RPBE's error is mostly that of NH₃ and two alkanes, which it binds too weakly or not at all. In rev-vdW-DF2, 7 differences between them of over 0.2 eV (0.61 on average) were 25% off, and 100% had the right sign. So rev-vdW-DF2 missed our pass mark (0.2 eV and 25%, with differences under 50% off and 85% right in sign). Trends between faces are barely tested. No measured case had a halogen, a precursor or a large ligand, or was on Mo or a compound."], "this_network": {"fragments": 60, "steps": {"with a saddle": 84, "with no saddle on their lowest proposed path": 2, "with an estimated top": 1, "dropped, since a fragment of theirs falls apart by itself": 1}, "layers": 13}, "how_steps_are_given": "Each functional's list is the reaction energy and the barrier (electronic, in eV), and log10 of the rate constant per second at 200, 300 and 400 °C. All are for the bare face, and count from reactants that lie apart, so crowding changes them. A rate is the constant times each reactant's coverage, and a landing's is for one site at its dose's pressure. The bonds and the prefactor are rev-vdW-DF2's, and the prefactor goes with the electronic barrier at 300 °C. The lists of fastest steps rank only scissions, chosen transfers and desorption, and not additions or most other reverse steps, which may be faster.", "cycle": {"simulation": "rev-vdW-DF2's at 275 °C", "outcome": "self-limited growth", "its last cycle's balance for each Rh atom, to two figures, without traces but with side reactions, which an endless supply of gas can make huge": "Rh(C2H4)2(acac)(g) + 9200 HI(g) → Rh(s) + 0.84 C2H4(g) + 2 CO(g) + 4600 H2(g) + 4600 I2(g) + 5.3 CH4(g) + 0.064 I(g)", "doubt": "For its gases to leave at 275 °C, the model's crowding has to weaken their binding: I2's by at least 2.6 eV. On a real face they may stay, or react in another way.", "route": "One closed route along that cycle's net flows, for one unit of Rh. Others run beside it, so its net reaction needn't be the balance. On balance this route takes up no HI.", "net": {"reaction": "Rh(C2H4)2(acac)(g) + 5/2 H2(g) → Rh(s) + 2 C2H4(g) + 2 CO(g) + 3 CH4(g)", "electronic energy, and free energy at 200, 300 and 400 °C with each gas at 1 bar, in eV": {"rev-vdW-DF2": [0.12, -2.62, -3.2, -3.75], "r²SCAN+rVV10": [0.23, -2.51, -3.09, -3.64], "optB88-vdW": [0.05, -2.69, -3.26, -3.82], "RPBE": [-0.98, -3.73, -4.3, -4.86]}, "agreement": "The functionals agree on the sign at 300 °C, where they differ by up to 1.21 eV, or 35% of its mean size.", "by_other_methods": {"about": "Enthalpy at 298 K, partly from measurement. The gases and the solid's free atoms are in each method, in Gaussians, with rev-vdW-DF2's vibrations. The atoms condense by their elements' measured enthalpies of sublimation (CRC Handbook, 2000), and a compound forms from its elements in rev-vdW-DF2. It has no spin–orbit coupling, whose lowering of a heavy atom would put deposition further downhill. No rate or simulation uses it. Against the tabulated enthalpies of 12 reductions of gaseous halides and oxides by H₂, the mean absolute error was 0.46 eV (20% of the mean size) in ωB97M-V, 0.55 (23%) in ωB97M(2) and 0.35 (15%) in CCSD(T). So ωB97M-V missed our pass mark (0.5 eV and 15%). On the 26 reactions by which the slabs' methods were checked, the mean absolute error was 0.72 eV (21% of the mean size) in ωB97M-V, 0.85 (25%) in ωB97M(2) and 0.32 (9.4%) in CCSD(T). On the 3 that burn ligands, the mean absolute error was 1.68 eV (2.7% of the mean size) in ωB97M-V, 1.68 (2.7%) in ωB97M(2) and 0.32 (2.1%) in CCSD(T) (on the 1 that gave a value). No scored case had Rh or Ir.", "enthalpy_at_25_°C_eV": {"CCSD(T)": -1.0, "ωB97M-V": -1.26, "ωB97M(2)": -0.8}}}, "doses": [{"dose": "Rh(C2H4)2(acac)", "sum": "Rh(C2H4)2(acac)(g) → Rh(s) + 2 C2H4(g) + 2 CO(g) + 2 H2(g) + 3 CH*", "steps": [{"step": "Rh(C2H4)2(acac)(g) → Rh(C2H4)2(acac)*", "rev-vdW-DF2": [-2.46, 0.0, 3.7, 3.7, 3.6], "r²SCAN+rVV10": [-3.12, 0.0, 3.7, 3.7, 3.6], "optB88-vdW": [-2.48, 0.0, 3.7, 3.7, 3.6], "RPBE": [0.47, 0.47, -8.3, -7.4, -6.8]}, {"step": "Rh(C2H4)2(acac)* → Rh(CH3C(O)CHC(CH2)O)(C2H4)2* + H*", "rev-vdW-DF2": [-0.34, 0.45, 9.5, 10.1, 10.5], "r²SCAN+rVV10": [-0.42, 0.39, 10.1, 10.6, 10.9], "optB88-vdW": [-0.22, 0.54, 8.4, 9.2, 9.8], "RPBE": [-0.2, 0.55, 8.3, 9.1, 9.7], "bonds_at_the_saddle": "C–H 1.40 Å", "log10_prefactor": 14.0}, {"step": "Rh(CH3C(O)CHC(CH2)O)(C2H4)2* → Rh(C2H4)2* + CH3C(O)CHC(CH2)O*", "rev-vdW-DF2": [0.05, 0.43, 9.0, 9.8, 10.4], "r²SCAN+rVV10": [0.03, 0.37, 9.6, 10.3, 10.8], "optB88-vdW": [0.04, 0.36, 9.7, 10.4, 10.9], "RPBE": [-0.23, 0.31, 10.2, 10.8, 11.2], "bonds_at_the_saddle": "Rh–O 2.47 Å", "log10_prefactor": 13.6}, {"step": "CH3C(O)CHC(CH2)O* → CH2C(O)CHC(CH2)O* + H*", "rev-vdW-DF2": [-0.4, 0.26, 10.7, 10.9, 11.1], "r²SCAN+rVV10": [-0.52, 0.2, 11.3, 11.4, 11.6], "optB88-vdW": [-0.29, 0.39, 9.3, 9.8, 10.2], "RPBE": [-0.12, 0.52, 7.9, 8.7, 9.2], "bonds_at_the_saddle": "C–H 1.44 Å", "log10_prefactor": 13.2}, {"step": "CH2C(O)CHC(CH2)O* → CH2C(O)CHC(CH)O* + H*", "rev-vdW-DF2": [0.54, 1.13, 3.2, 5.1, 6.4], "r²SCAN+rVV10": [0.63, 1.24, 2.0, 4.1, 5.5], "optB88-vdW": [0.62, 1.2, 2.4, 4.4, 5.8], "RPBE": [0.38, 0.99, 4.7, 6.3, 7.4], "bonds_at_the_saddle": "C–H 1.58 Å", "log10_prefactor": 15.0}, {"step": "CH2C(O)CHC(CH)O* → CH2C(O)CHCO* + CH*", "rev-vdW-DF2": [-0.68, 0.52, 7.8, 8.7, 9.4], "r²SCAN+rVV10": [-0.86, 0.52, 7.8, 8.7, 9.4], "optB88-vdW": [-0.59, 0.6, 7.0, 8.1, 8.8], "RPBE": [-0.45, 0.65, 6.4, 7.6, 8.4], "bonds_at_the_saddle": "C–C 1.82 Å", "log10_prefactor": 13.3}, {"step": "Rh(C2H4)2* → Rh(C2H4)* + C2H4*", "rev-vdW-DF2": [-0.11, 0.09, 11.3, 11.4, 11.5], "r²SCAN+rVV10": [-0.08, 0.11, 11.2, 11.4, 11.5], "optB88-vdW": [-0.11, 0.11, 11.2, 11.3, 11.4], "RPBE": [-0.23, 0.16, 10.7, 10.9, 11.1], "bonds_at_the_saddle": "Rh–C 2.60 Å", "log10_prefactor": 12.3}, {"step": "CH2C(O)CHCO* → CH2C(CH)O* + CO*", "rev-vdW-DF2": [-0.26, 0.82, 5.4, 6.9, 7.9], "r²SCAN+rVV10": [-0.28, 0.91, 4.4, 6.1, 7.3], "optB88-vdW": [-0.23, 0.81, 5.5, 7.0, 8.0], "RPBE": [-0.44, 0.6, 7.7, 8.8, 9.6], "bonds_at_the_saddle": "C–C 1.83 Å", "log10_prefactor": 14.1}, {"step": "CH2C(CH)O* → CH2C(C)O* + H*", "rev-vdW-DF2": [-0.1, 0.45, 10.3, 10.9, 11.4], "r²SCAN+rVV10": [-0.17, 0.56, 9.1, 10.0, 10.6], "optB88-vdW": [-0.02, 0.47, 10.1, 10.8, 11.3], "RPBE": [-0.04, 0.23, 12.6, 12.9, 13.1], "bonds_at_the_saddle": "C–H 1.55 Å", "log10_prefactor": 14.9}, {"step": "CH2C(C)O* → CH2CO* + C*", "rev-vdW-DF2": [-0.29, 0.55, 8.4, 9.3, 10.0], "r²SCAN+rVV10": [-0.39, 0.65, 7.3, 8.5, 9.3], "optB88-vdW": [-0.27, 0.54, 8.5, 9.4, 10.1], "RPBE": [-0.27, 0.39, 10.1, 10.8, 11.2], "bonds_at_the_saddle": "C–C 1.99 Å", "log10_prefactor": 14.2}, {"step": "Rh(C2H4)* → Rh* + C2H4*", "rev-vdW-DF2": [0.35, 0.52, 6.8, 7.7, 8.4], "r²SCAN+rVV10": [0.32, 0.46, 7.4, 8.2, 8.8], "optB88-vdW": [0.35, 0.52, 6.7, 7.7, 8.3], "RPBE": [0.61, 0.83, 3.4, 4.9, 6.0], "bonds_at_the_saddle": "Rh–C 2.78 Å", "log10_prefactor": 12.3}, {"step": "CH2CO* → CHCO* + H*", "rev-vdW-DF2": [-0.17, 0.5, 9.6, 10.3, 10.8], "r²SCAN+rVV10": [-0.14, 0.56, 8.9, 9.7, 10.3], "optB88-vdW": [-0.12, 0.55, 9.0, 9.8, 10.4], "RPBE": [-0.26, 0.4, 10.6, 11.2, 11.6], "bonds_at_the_saddle": "C–H 1.54 Å", "log10_prefactor": 14.7}, {"step": "CHCO* → CO* + CH*", "rev-vdW-DF2": [-1.19, 0.24, 11.0, 11.4, 11.7], "r²SCAN+rVV10": [-1.33, 0.2, 11.4, 11.8, 12.0], "optB88-vdW": [-1.13, 0.32, 10.1, 10.7, 11.0], "RPBE": [-1.11, 0.31, 10.2, 10.8, 11.1], "bonds_at_the_saddle": "C–C 1.59 Å", "log10_prefactor": 13.5}, {"step": "C2H4* → C2H4(g)", "times": "2", "rev-vdW-DF2": [1.26, 1.26, 3.3, 5.4, 6.9], "r²SCAN+rVV10": [1.49, 1.49, 0.7, 3.3, 5.1], "optB88-vdW": [1.23, 1.23, 3.6, 5.7, 7.2], "RPBE": [0.51, 0.51, 11.2, 12.0, 12.5], "log10_prefactor": 16.5}, {"step": "CO* → CO(g)", "times": "2", "rev-vdW-DF2": [2.1, 2.1, -5.7, -1.9, 0.7], "r²SCAN+rVV10": [2.3, 2.3, -7.8, -3.7, -0.8], "optB88-vdW": [2.0, 2.0, -4.6, -1.0, 1.5], "RPBE": [1.58, 1.58, -0.2, 2.7, 4.6], "log10_prefactor": 16.6}, {"step": "C* + H* → CH*", "rev-vdW-DF2": [-0.28, 0.74, 5.5, 6.9, 7.8], "r²SCAN+rVV10": [-0.17, 0.82, 4.7, 6.2, 7.3], "optB88-vdW": [-0.35, 0.74, 5.5, 6.9, 7.9], "RPBE": [-0.37, 0.73, 5.6, 7.0, 8.0], "bonds_at_the_saddle": "C–H 1.61 Å", "log10_prefactor": 13.4}, {"step": "2 H* → H2*, with no saddle by assumption", "times": "2", "note": "Many starts of H2* fell apart as they relaxed on the learned potential PET-MAD, so the simulation lets it split and rejoin with no saddle, beside any path that has one. DFT didn't test that.", "reaction_energy_eV": {"rev-vdW-DF2": 0.57, "r²SCAN+rVV10": 0.62, "optB88-vdW": 0.53, "RPBE": 0.53}}, {"step": "H2* → H2(g)", "times": "2", "rev-vdW-DF2": [0.47, 0.47, 9.4, 10.2, 10.7], "r²SCAN+rVV10": [0.65, 0.65, 7.4, 8.6, 9.3], "optB88-vdW": [0.39, 0.39, 10.3, 10.9, 11.3], "RPBE": [0.22, 0.22, 12.0, 12.3, 12.6], "log10_prefactor": 14.3}, {"step": "Rh* → Rh(s)", "reaction_energy_eV": {"rev-vdW-DF2": -1.55, "r²SCAN+rVV10": -1.62, "optB88-vdW": -1.47, "RPBE": -1.36}}]}, {"dose": "H2", "sum": "9/2 H2(g) + 3 CH* → 3 CH4(g)", "steps": [{"step": "H2(g) → H2*", "times": "9/2", "rev-vdW-DF2": [-0.47, 0.0, 5.8, 5.7, 5.7], "r²SCAN+rVV10": [-0.65, 0.0, 5.8, 5.7, 5.7], "optB88-vdW": [-0.39, 0.0, 5.8, 5.7, 5.7], "RPBE": [-0.22, 0.0, 5.8, 5.7, 5.7]}, {"step": "H2* → 2 H*", "times": "9/2", "rev-vdW-DF2": [-0.57, 0.02, 13.0, 13.1, 13.1], "r²SCAN+rVV10": [-0.62, 0.01, 13.0, 13.1, 13.1], "optB88-vdW": [-0.53, 0.04, 13.0, 13.1, 13.1], "RPBE": [-0.53, 0.03, 13.0, 13.1, 13.1], "bonds_at_the_saddle": "H–H 1.17 Å", "log10_prefactor": 13.3}, {"step": "CH* + H* → CH2*", "times": "3", "rev-vdW-DF2": [0.59, 0.64, 6.3, 7.5, 8.4], "r²SCAN+rVV10": [0.65, 0.69, 5.7, 7.1, 8.0], "optB88-vdW": [0.56, 0.64, 6.3, 7.6, 8.4], "RPBE": [0.55, 0.62, 6.6, 7.8, 8.6], "bonds_at_the_saddle": "C–H 1.44 Å", "log10_prefactor": 13.2}, {"step": "CH2* + H* → CH3*", "times": "3", "rev-vdW-DF2": [0.18, 0.59, 6.7, 7.9, 8.7], "r²SCAN+rVV10": [0.23, 0.64, 6.1, 7.4, 8.3], "optB88-vdW": [0.12, 0.58, 6.8, 7.9, 8.8], "RPBE": [0.14, 0.58, 6.8, 7.9, 8.8], "bonds_at_the_saddle": "C–H 1.58 Å", "log10_prefactor": 13.1}, {"step": "CH3* + H* → CH4*", "times": "3", "rev-vdW-DF2": [0.05, 0.67, 6.7, 8.0, 9.0], "r²SCAN+rVV10": [0.22, 0.79, 5.3, 6.9, 8.1], "optB88-vdW": [-0.15, 0.57, 7.7, 8.9, 9.8], "RPBE": [-0.47, 0.44, 9.0, 10.0, 10.7], "bonds_at_the_saddle": "C–H 1.55 Å", "log10_prefactor": 13.9}, {"step": "CH4* → CH4(g)", "times": "3", "rev-vdW-DF2": [0.14, 0.14, 11.2, 11.3, 11.3], "r²SCAN+rVV10": [0.21, 0.21, 10.6, 10.8, 10.9], "optB88-vdW": [0.19, 0.19, 10.8, 10.9, 11.0], "RPBE": [-0.11, 0.0, 13.0, 13.1, 13.1], "log10_prefactor": 12.6}]}]}, "competing_reactions": {"fastest_steps_of_each_reactant_and_ligand": {"Rh(C2H4)2(acac)*": [{"step": "Rh(C2H4)2(acac)* → Rh(CH3C(O)CHC(CH2)O)(C2H4)2* + H*", "values": "as above"}, {"step": "Rh(C2H4)2(acac)* → Rh(C2H4)(acac)* + C2H4*", "note": "Its top is the highest of several saddles.", "rev-vdW-DF2": [-0.13, 0.38, 9.3, 10.0, 10.4], "r²SCAN+rVV10": [-0.14, 0.44, 8.7, 9.4, 10.0], "optB88-vdW": [-0.09, 0.43, 8.8, 9.6, 10.1], "RPBE": [-0.2, 0.51, 8.0, 8.9, 9.5], "bonds_at_the_saddle": "Rh–C 2.12 Å", "log10_prefactor": 13.3}, {"step": "Rh(C2H4)2(acac)* → Rh(C2H4)2* + acac*", "rev-vdW-DF2": [0.0, 0.45, 9.1, 9.9, 10.5], "r²SCAN+rVV10": [0.02, 0.56, 7.9, 8.9, 9.7], "optB88-vdW": [0.07, 0.45, 9.0, 9.9, 10.5], "RPBE": [-0.17, 0.38, 9.8, 10.5, 11.0], "bonds_at_the_saddle": "Rh–O 2.90 Å", "log10_prefactor": 13.9}, {"step": "Rh(C2H4)2(acac)* → Rh(C2H4)2(acac)(g)", "rev-vdW-DF2": [2.46, 2.46, -6.2, -1.6, 1.6], "r²SCAN+rVV10": [3.12, 3.12, -13.2, -7.4, -3.3], "optB88-vdW": [2.48, 2.48, -6.4, -1.8, 1.4], "RPBE": [-0.47, 0.0, 13.0, 13.1, 13.1], "log10_prefactor": 20.0}], "HI*": [{"step": "acac* + HI* → Hacac* + I*", "note": "Its lowest proposed path had no saddle. Any further barrier is the height of a pose on that path over the lowest one.", "rev-vdW-DF2": [-1.92, 0.0, 13.0, 13.1, 12.9], "r²SCAN+rVV10": [-2.09, 0.0, 13.0, 13.1, 13.1], "optB88-vdW": [-1.82, 0.0, 12.9, 12.8, 12.7], "RPBE": [-1.77, 0.12, 11.0, 11.1, 11.3], "log10_prefactor": 13.1}, {"step": "HI* → H* + I*", "note": "Its lowest proposed path had no saddle. Any further barrier is the height of a pose on that path over the lowest one.", "rev-vdW-DF2": [-2.03, 0.0, 13.0, 13.1, 13.1], "r²SCAN+rVV10": [-2.27, 0.0, 13.0, 13.1, 13.1], "optB88-vdW": [-1.93, 0.0, 13.0, 13.1, 13.1], "RPBE": [-1.83, 0.0, 13.0, 13.1, 13.1], "log10_prefactor": 13.1}, {"step": "HI* + O* → OH* + I*", "rev-vdW-DF2": [-1.74, 0.0, 13.0, 12.8, 12.7], "r²SCAN+rVV10": [-1.98, 0.0, 13.0, 13.0, 12.9], "optB88-vdW": [-1.67, 0.0, 12.4, 12.4, 12.3], "RPBE": [-1.54, 0.11, 11.1, 11.3, 11.4], "bonds_at_the_saddle": "I–H 1.71 Å, H–O 1.87 Å", "log10_prefactor": 12.8}, {"step": "HI* → HI(g)", "rev-vdW-DF2": [0.76, 0.76, 6.8, 8.0, 8.9], "r²SCAN+rVV10": [0.9, 0.9, 5.3, 6.9, 7.9], "optB88-vdW": [0.77, 0.77, 6.7, 8.0, 8.9], "RPBE": [0.15, 0.15, 13.0, 13.1, 13.1], "log10_prefactor": 14.7}], "H2*": [{"step": "H2* → 2 H*", "values": "as above"}, {"step": "H2* → H2(g)", "values": "as above"}], "C2H4*": [{"step": "C2H4* → CH2CH* + H*", "rev-vdW-DF2": [-0.07, 0.45, 9.0, 9.5, 9.9], "r²SCAN+rVV10": [-0.17, 0.44, 9.0, 9.6, 10.0], "optB88-vdW": [0.08, 0.56, 7.8, 8.6, 9.1], "RPBE": [0.13, 0.62, 7.2, 8.1, 8.7], "bonds_at_the_saddle": "C–H 1.61 Å", "log10_prefactor": 13.5}, {"step": "C2H4* → C2H4(g)", "values": "as above"}, {"step": "C2H4* → 2 CH2*", "rev-vdW-DF2": [0.23, 1.23, 0.4, 2.6, 4.1], "r²SCAN+rVV10": [0.11, 1.25, 0.2, 2.4, 3.9], "optB88-vdW": [0.42, 1.32, -0.6, 1.7, 3.4], "RPBE": [0.47, 1.39, -1.3, 1.1, 2.8], "bonds_at_the_saddle": "C–C 1.97 Å", "log10_prefactor": 13.4}], "acac*": [{"step": "acac* + HI* → Hacac* + I*", "values": "as above"}, {"step": "acac* → CH3C(O)CHC(CH2)O* + H*", "rev-vdW-DF2": [-0.29, 0.39, 10.5, 11.1, 11.4], "r²SCAN+rVV10": [-0.41, 0.32, 11.2, 11.6, 11.9], "optB88-vdW": [-0.25, 0.46, 9.8, 10.4, 10.9], "RPBE": [-0.26, 0.43, 10.1, 10.7, 11.2], "bonds_at_the_saddle": "C–H 1.42 Å", "log10_prefactor": 14.5}]}, "the_precursor_alone": {"about": "One dose and purge of the precursor on the clean face at 400 °C, in rev-vdW-DF2's simulation.", "gases_given_off_less_taken_up_per_nm2": {"H2(g)": 11, "CO(g)": 4.7, "C2H4(g)": 3.1, "Rh(C2H4)2(acac)(g)": -2.4, "C2H2(g)": 0.052, "CH2CO(g)": 0.022}, "left_on_each_nm2": {"C2*": 4.1, "C*": 1.8, "CHC*": 0.056}, "one_of_its_routes": "Rh(C2H4)2(acac)(g) → Rh(s) + 2 C2H4(g) + 2 CO(g) + 7/2 H2(g) + 3/2 C2*", "steps": [{"step": "Rh(C2H4)2(acac)(g) → Rh(C2H4)2(acac)*", "values": "as above"}, {"step": "Rh(C2H4)2(acac)* → Rh(C2H4)2* + acac*", "values": "as above"}, {"step": "acac* → CH3C(O)CHC(CH2)O* + H*", "values": "as above"}, {"step": "CH3C(O)CHC(CH2)O* → CH2C(O)CHC(CH2)O* + H*", "values": "as above"}, {"step": "CH2C(O)CHC(CH2)O* → CH2C(O)CHC(CH)O* + H*", "values": "as above"}, {"step": "CH2C(O)CHC(CH)O* → CH2C(O)CHCO* + CH*", "values": "as above"}, {"step": "Rh(C2H4)2* → Rh(C2H4)* + C2H4*", "values": "as above"}, {"step": "CH2C(O)CHCO* → CH2C(CH)O* + CO*", "values": "as above"}, {"step": "CH2C(CH)O* → CH2C(C)O* + H*", "values": "as above"}, {"step": "CH2C(C)O* → CH2CO* + C*", "values": "as above"}, {"step": "Rh(C2H4)* → Rh* + C2H4*", "values": "as above"}, {"step": "CH2CO* → CHCO* + H*", "values": "as above"}, {"step": "CHCO* → CO* + CH*", "values": "as above"}, {"step": "C2H4* → C2H4(g)", "times": "2", "values": "as above"}, {"step": "CO* → CO(g)", "times": "2", "values": "as above"}, {"step": "CH* → C* + H*", "times": "1/2", "rev-vdW-DF2": [0.28, 1.03, 3.5, 5.2, 6.4], "r²SCAN+rVV10": [0.17, 0.98, 3.9, 5.6, 6.8], "optB88-vdW": [0.35, 1.09, 2.8, 4.6, 5.9], "RPBE": [0.37, 1.1, 2.7, 4.5, 5.9], "bonds_at_the_saddle": "C–H 1.61 Å", "log10_prefactor": 14.2}, {"step": "CH* + C* → CHC*", "times": "3/2", "rev-vdW-DF2": [0.45, 1.33, -1.1, 1.3, 3.1], "r²SCAN+rVV10": [0.57, 1.42, -2.1, 0.5, 2.4], "optB88-vdW": [0.45, 1.31, -1.0, 1.5, 3.2], "RPBE": [0.42, 1.3, -0.8, 1.6, 3.3], "bonds_at_the_saddle": "C–C 2.29 Å", "log10_prefactor": 13.0}, {"step": "CHC* → C2* + H*", "times": "3/2", "rev-vdW-DF2": [0.56, 1.32, 0.6, 2.9, 4.5], "r²SCAN+rVV10": [0.49, 1.31, 0.7, 2.9, 4.5], "optB88-vdW": [0.6, 1.36, 0.2, 2.6, 4.2], "RPBE": [0.59, 1.35, 0.3, 2.6, 4.2], "bonds_at_the_saddle": "C–H 1.63 Å", "log10_prefactor": 14.5}, {"step": "2 H* → H2*, with no saddle by assumption", "times": "7/2", "values": "as above"}, {"step": "H2* → H2(g)", "times": "7/2", "values": "as above"}, {"step": "Rh* → Rh(s)", "values": "as above"}]}, "by_thermodynamics": {"about": "Each reactant's most favourable overall reaction by itself or with the film, whatever its rate, among the calculated solids and this network's gases, by rev-vdW-DF2's free energy at 300 °C.", "Rh(C2H4)2(acac)": {"reaction": "Rh(C2H4)2(acac)(g) → Rh(s) + 17/4 C(s) + CO2(g) + 15/4 CH4(g)", "electronic energy, and free energy at 200, 300 and 400 °C with each gas at 1 bar, in eV": {"rev-vdW-DF2": [-3.92, -6.36, -6.82, -7.26], "r²SCAN+rVV10": [-3.89, -6.33, -6.79, -7.23], "optB88-vdW": [-3.87, -6.32, -6.78, -7.22], "RPBE": [-3.81, -6.25, -6.71, -7.15]}, "agreement": "The functionals agree on the sign at 300 °C, where they differ by up to 0.11 eV, or 2% of its mean size."}, "HI": {"reaction": "1/3 Rh(s) + HI(g) → 1/3 RhI3(s) + 1/2 H2(g)", "electronic energy, and free energy at 200, 300 and 400 °C with each gas at 1 bar, in eV": {"rev-vdW-DF2": [-0.74, -0.26, -0.17, -0.08], "r²SCAN+rVV10": [-0.83, -0.35, -0.25, -0.16], "optB88-vdW": [-0.85, -0.37, -0.28, -0.19], "RPBE": [-0.3, 0.19, 0.28, 0.37]}, "agreement": "The functionals disagree on the sign at 300 °C, where they differ by up to 0.56 eV, or 229% of its mean size."}, "H2": "none"}, "decomposition_in_the_gas": {"method": "Single points in Gaussian bases in our DFT code, on PBE0-D3(BJ) structures, for the single steps that a search with the learned potential OrbMol-v2 found likeliest. Saddles have transition-state theory's rates, and bonds that break without one a ceiling, from rejoining at every collision. The rates are for 10 Pa of the vapour in 100 Pa of N2, and are forward ones alone, so less is lost where the products rejoin. Surfaces, chains and routes of several steps aren't counted, and can be far faster. Against 5 measured rates of silanes' and aluminium alkyls' eliminations at high pressure, the rates were off by a mean factor of 18.1 in ωB97M-V, 19.8 in PBE0-D3(BJ) and 86.0 in r²SCAN-D4. As free-energy barriers, in ωB97M-V, 8 differences between them of over 0.2 eV (0.68 on average) were 29% off, and 100% had the right sign. So ωB97M-V missed our pass mark (tenfold, with differences under 50% off and 85% right in sign). No transition metal's rate was checked, nor the slowing at low pressure. These rates aren't in the simulation.", "Rh(C2H4)2(acac)": {"fastest_at_400_°C": "Rh(C2H4)2(acac) → Rh(C2H4)(acac) + C2H4", "log10 of a ceiling on the calculated channels' forward rate per second at 200, 300 and 400 °C": {"ωB97M-V": [1.4, 4.4, 6.1], "PBE0-D3(BJ)": [0.0, 3.3, 5.5], "r²SCAN-D4": [-1.6, 2.0, 4.5], "ωB97M(2)": [-1.4, 2.2, 4.6], "CCSD(T)": [-1.0, 2.5, 4.9]}}, "HI": {"fastest_at_400_°C": "HI → H + I", "log10 of a ceiling on the calculated channels' forward rate per second at 200, 300 and 400 °C": {"ωB97M-V": [-24.1, -18.8, -15.0], "PBE0-D3(BJ)": [-24.3, -18.9, -15.1], "r²SCAN-D4": [-24.6, -19.2, -15.3], "ωB97M(2)": [-24.9, -19.4, -15.6], "CCSD(T)": [-25.1, -19.6, -15.7]}}, "H2": {"fastest_at_400_°C": "H2 → 2 H", "log10 of a ceiling on the calculated channels' forward rate per second at 200, 300 and 400 °C": {"ωB97M-V": [-39.8, -31.6, -25.8], "PBE0-D3(BJ)": [-38.0, -30.1, -24.5], "r²SCAN-D4": [-39.4, -31.3, -25.6], "ωB97M(2)": [-39.8, -31.6, -25.8], "CCSD(T)": [-40.2, -31.9, -26.1]}}}}, "simulated_growth": {"about": "Simulated every 25 °C. Growth is the metal's atoms a nm² in the last cycle, and counts from 0.15. It's unlimited, as in chemical vapour deposition, if it's over 30 or if a dose of the precursor by itself still deposits over a quarter as much after 200 to 1,900 s of it, on the shared steps, which lack any traps or routes that this cycle's add. That deposit may then still be changing, by tenfold or more. What one reactant deposits otherwise is named at about that share, and etching is a net loss of the metal. Such rates assume an endless supply of gas. Self-limited growth needn't be saturated, since the cycle may clear the residues that stop a reactant by itself. A window is where growth is self-limited, the metal's share of the deposit is within 9 at.% of the film's, the precursor doesn't go on depositing with its residues, and no foreign solid is named. One is named only if it's favoured at the end of every dose (in unlimited growth, of the precursor's), among the elements and the incomplete set of compounds, nearly all binary, that were calculated. The face also has to hold over one atom a nm² of each of its foreign elements, even if only in whole ligands, so a solid may be favoured within a window too. Of several, the one that gains most for each of its atoms is named, though another may be more stable. All four functionals put every checked deposition from a halide, a carbonyl or RuO4 too far uphill, by about half of its enthalpy's mean size, so a lack of growth, or etching, may be false even where they agree.", "doubt": "The precursor's carbon has no sink in the model's main runs, so any that stays shuts the face, and limits the growth by assumption. A lack of deposition by the precursor alone, or a window's upper end, is therefore no sign that it's stable. In the other limit, if its carbon can also become graphite with no barrier, which may be too easy, the precursor alone first goes on depositing at 150 °C in rev-vdW-DF2. Only bare C atoms and chains become graphite, so any other fragments can jam the face, and delay that by over 100 K.", "rev-vdW-DF2": {"outcomes": {"50 to 75 °C": "no growth of Rh, with solid C favoured", "100 °C": "no growth of Rh", "125 °C": "self-limited growth", "150 °C": "self-limited growth, with solid C favoured", "175 to 650 °C": "self-limited growth"}, "°C": [100, 150, 200, 250, 300, 350, 400], "Rh in a cycle": [0.032, 0.71, 1.4, 1.5, 2.0, 2.3, 2.4], "Rh from the precursor alone, with no sink for its carbon": [0, 0, 0, 0, 0, 0, 0], "Rh from the precursor alone, if its residues can form solids, and its carbon graphite, with no barrier": [0.028, 0.38, 3.2, 44, 410, 2700, 13000], "still_changing_in_the_last_cycle": "100 °C", "C left in broken ligands by its first dose": [14, 13, 10, 9.7, 10, 10, 10], "at_100_°C_where_the_cycles_give_no_growth": {"left_on_each_nm2": {"CO*": 11, "I*": 7.0, "CH3C*": 0.24, "H*": 0.14}, "most_limiting_step": "CO* → CO(g), in the dose and purge of HI. Its barrier on the bare face is 2.10 eV. Made ten times faster both ways, it raises the growth a few cycles later from 0.03 to 0.13, the most of 3 tried that pile up no residue. Over the last 20 of 200 more cycles the mean growth is 0.14 with that haste, and 0.026 without."}}, "r²SCAN+rVV10": {"outcomes": {"50 to 75 °C": "no growth of Rh, with solid C favoured", "100 to 150 °C": "no growth of Rh", "175 to 650 °C": "self-limited growth"}, "°C": [100, 150, 200, 250, 300, 350, 400], "Rh in a cycle": [0.0089, 0.089, 1.7, 2.1, 2.0, 2.4, 2.7], "Rh from the precursor alone, with no sink for its carbon": [0, 0, 0, 0, 0, 0.0064, 0.0066], "Rh from the precursor alone, if its residues can form solids, and its carbon graphite, with no barrier": [0.016, 0.027, 1.5, 25, 250, 1800, 8900], "still_changing_in_the_last_cycle": "125 °C", "earlier_cycles_that_did_grow_where_the_last_doesn't,_if_ten_or_more": {"150 °C": 23}, "C left in broken ligands by its first dose": [16, 15, 12, 12, 11, 11, 12], "at_150_°C_where_the_cycles_give_no_growth": {"left_on_each_nm2": {"CO*": 11, "I*": 7.0, "H*": 1.2, "CH*": 0.15}, "most_limiting_step": "CO* → CO(g), in the dose and purge of Rh(C2H4)2(acac). Its barrier on the bare face is 2.30 eV. Made ten times faster both ways, it raises the growth a few cycles later from 0.089 to 0.3, the most of 23 tried that pile up no residue. Over the last 20 of 200 more cycles the mean growth is 0.31 with that haste, and 0.089 without."}}, "optB88-vdW": {"outcomes": {"50 to 100 °C": "no growth of Rh, with solid C favoured", "125 to 150 °C": "self-limited growth, with solid C favoured", "175 to 650 °C": "self-limited growth"}, "°C": [100, 150, 200, 250, 300, 350, 400], "Rh in a cycle": [0.074, 1.3, 2.4, 2.1, 2.2, 2.7, 3.0], "Rh from the precursor alone, with no sink for its carbon": [0, 0, 0, 0.0062, 0.011, 0.013, 0.017], "Rh from the precursor alone, if its residues can form solids, and its carbon graphite, with no barrier": [0.0087, 0.78, 13, 170, 1400, 8500, 39000], "C left in broken ligands by its first dose": [15, 13, 12, 11, 11, 11, 11], "at_100_°C_where_the_cycles_give_no_growth": {"left_on_each_nm2": {"CO*": 8.5, "I*": 7.0, "CH3C*": 1.9, "CH*": 0.051}, "most_limiting_step": "CO* → CO(g), in the dose and purge of HI. Its barrier on the bare face is 2.00 eV. Made ten times faster both ways, it raises the growth a few cycles later from 0.074 to 0.27, the most of 4 tried that pile up no residue. Over the last 20 of 200 more cycles the mean growth is 0.18 with that haste, and 0.073 without."}}, "RPBE": {"outcomes": {"50 to 650 °C": "no growth of Rh"}, "°C": [100, 150, 200, 250, 300, 350, 400], "Rh in a cycle": [0, 0, 0, 0, 0, 0, 0], "Rh from the precursor alone, with no sink for its carbon": [0, 0, 0, 0, 0, 0, 0], "Rh from the precursor alone, if its residues can form solids, and its carbon graphite, with no barrier": [0, 0, 0, 0, 0, 0, 0], "C left in broken ligands by its first dose": [0, 0, 0, 0, 0, 0, 0], "at_400_°C_where_the_cycles_give_no_growth": {"left_on_each_nm2": {"I*": 1.8}}}, "rev-vdW-DF2, if every adsorbate crowds every other": {"50 to 150 °C": "no growth of Rh, with solid C favoured", "175 to 275 °C": "no growth of Rh", "300 to 650 °C": "self-limited growth"}, "rev-vdW-DF2, if a metal atom can join or leave the film with one halogen, as at a kink": {"50 to 75 °C": "no growth of Rh, with solid C favoured", "100 °C": "no growth of Rh", "125 °C": "self-limited growth", "150 °C": "self-limited growth, with solid C favoured", "175 to 650 °C": "self-limited growth"}}, "one_simulated_cycle": {"about": "Cycle 3 of rev-vdW-DF2's simulation at 275 °C, on each nm². Only the largest amounts are given.", "doses": [{"dose": "Rh(C2H4)2(acac)", "gases_given_off_less_taken_up": {"H2(g)": 8.3, "CO(g)": 3.5, "Rh(C2H4)2(acac)(g)": -1.7, "C2H4(g)": 1.2, "CH2CO(g)": 0.019}, "left_after_its_purge": {"I*": 4.7, "CH*": 2.5, "CHC*": 2.1, "C2*": 1.1, "C*": 0.79}}, {"dose": "HI", "gases_given_off_less_taken_up": {"HI(g)": -16000, "H2(g)": 8000, "I2(g)": 8000, "C2H4(g)": 0.13, "I(g)": 0.11}, "left_after_its_purge": {"I*": 7.0, "CH*": 2.8, "CHC*": 2.0, "C2*": 0.96, "C*": 0.89}}, {"dose": "H2", "gases_given_off_less_taken_up": {"H2(g)": -17, "CH4(g)": 9.2, "HI(g)": 2.3, "C2H4(g)": 0.16}, "left_after_its_purge": {"I*": 4.7, "C*": 0.12}}]}, "simulated_window_up_to_400_°C": {"rev-vdW-DF2": "125 and 175 to 400 °C", "r²SCAN+rVV10": "175 to 400 °C", "optB88-vdW": "175 to 400 °C", "RPBE": "none", "agreement": "The functionals disagree on whether there is one.", "rev-vdW-DF2, if every adsorbate crowds every other": "300 to 400 °C", "rev-vdW-DF2, if a metal atom can join or leave the film with one halogen, as at a kink": "125 and 175 to 400 °C", "what the precursor's own deposition leaves of each window if its carbon can also become graphite with no barrier": {"rev-vdW-DF2": "125 °C", "r²SCAN+rVV10": "none", "optB88-vdW": "none"}, "caveat": "Within rev-vdW-DF2's window, a long dose of the precursor by itself favours solid C. It might go on decomposing on that solid, which the model can't show, so a real window may end far lower.", "solids_within_a_cycle": "At 275 °C rev-vdW-DF2 favours solid C after Rh(C2H4)2(acac), by 1.03 eV an atom; and C after HI, by 0.81 eV an atom. The model keeps such atoms on top, for another dose to remove, so a real film may be less pure, or that solid.", "self-limited growth, without the window's other conditions": {"rev-vdW-DF2": "125 to 400 °C", "r²SCAN+rVV10": "175 to 400 °C", "optB88-vdW": "125 to 400 °C", "RPBE": "none"}}}